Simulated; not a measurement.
{"conductor": "ZrSi2 (C49)", "space_group": "Cmcm", "grain_boundary": "asymmetric 93° boundary (-1 -1 0)/(4 0 1)", "series": ["Asymmetric high-angle grain boundaries in ZrSi2 (C49)"], "method_of_the_energies": "Plane-wave PAW DFT in our DFT code, at 0 K, without vibrations or spin–orbit coupling. The periodic cell has 222 atoms, and two boundaries about 17 Å apart, which an inversion makes alike. r²SCAN relaxed its atoms (to 0.015 eV/Å, on a coarser mesh, and without the program's test for saddles) and its third vector. The energies are single points on a mesh of 18 k-points in the whole zone, in a single layer along the normal, with a Gaussian smearing of 0.15 eV extrapolated to none, and with the search for lower electronic states on. Those in PBEsol and RPBE are on r²SCAN's structures, scaled evenly to each method's own bulk volume. The plane waves fade out smoothly around 450 eV in r²SCAN, 450 eV in PBEsol and 450 eV in RPBE. The boundary's energy is the excess over the perfect crystal, strained as each grain is, on the same k-points in the plane, so that much of their error cancels.", "method_of_the_resistance": "Landauer transmission at zero bias between two semi-infinite perfect crystals, from plane-wave PAW DFT in our DFT code, in r²SCAN, PBEsol and LAK (the meta-GGA of Lebeda, Aschebrock and Kümmel), all on one structure. The junction's potential comes from a slab of 313 atoms, with about 15 Å or more of each crystal, k-points that span 38 Å or more, a Gaussian smearing of 0.1 eV and no search for lower electronic states. Each crystal's potential comes from a bulk run of its own. The plane waves fade out smoothly around 300 eV in r²SCAN, 300 eV in PBEsol and 570 eV in LAK. The conductance per area, G, is averaged over the electrons' energies at 300 K, with the atoms at rest, and is summed over 52 inequivalent k-points in r²SCAN, on a fixed mesh of 10×10. With G₁ and G₂ the perfect crystals' ballistic conductances, the specific resistance is 1/G − (1/G₁ + 1/G₂)/2, a formula that takes the arriving electrons' directions to be randomised. 1 fΩ m² is 10⁻¹⁵ Ω m². The junction is one boundary of the periodic cell, cut midway to the next on each side, and not relaxed again. The program's second, refined self-consistent run was left out.", "structure_found_by": "Learned potentials only proposed the structures. 4 independent searches, and one more from their best, made 13,348 trials on the learned PET-MAD-XS, many with annealing, that varied the grains' slide and the boundary's number of atoms, and exchanged unlike atoms, at the crystal's own composition. The learned PET-MAD ranked the best, and another learned potential annealed the lowest again. r²SCAN relaxed 15 candidates, and this is the lowest that ended soundly, as the relaxation's mesh ranked them. No larger repeat was tried, and the search kept the boundary to a layer about 10 Å thick.", "tests": "These tests began from our usual meshes, which have a single layer of k-points along the normal. We tested one randomly drawn high-angle boundary in each of nine conductors, in r²SCAN. Grains about 1.7 times as thick changed the energy by at most 3%. Outside MoSi2, they changed the resistance by 4% in Cu and by under 2% in the rest. In six, 18 Å of each crystal in place of 11, and a finer sum over k-points, each changed the resistance by under 1%. MoSi2's changed by 7% with a longer slab and by 2% with a finer sum. Searches twice as long, from other seeds, changed the energy by at most 1.9% for eight boundaries in elemental metals and eight in compounds, but two of their resistances by 5 and 9%. For one boundary each in CoAl, RhAl, IrAl, NiSi and NiSi2, 22 Å of each crystal in place of 15 changed the resistance by at most 0.4%, though a crystal's potential had strayed by up to 0.5 eV. On 15 ordered grain boundaries in 11 conductors, 25 Å of each crystal in the slab changed the resistance by at most 0.5%. As a second code, SIESTA with TBtrans repeated 21 of our smaller general boundaries and faults in PBEsol, on the same structures and by the same formula. Of those, 9 had guests, and all were drawn at random. Our DFT code's whole resistance differed from SIESTA's by a median 0.9%, and by at most 19%.", "lab_check": "We found no usable measurement of the resistance of a boundary or fault in such a compound. On elemental metals' clean boundaries this method missed its lab check, as in earlier studies, since real polycrystals resisted up to several times as much. These energies haven't been compared with measurements.", "geometry": {"chosen": "At random, from the boundaries with unlike planes on the two sides that fit a small periodic cell, are turned by over 15° and lie over 10° from a symmetric one. It stands for a general boundary, but isn't a draw from a real film's.", "lower grain": {"plane": "(-1 -1 0)", "along_x": "[1 -1 -4]"}, "upper grain": {"plane": "(4 0 1)", "along_x": "[1 -1 -4]"}, "disorientation_deg": 93, "that_smallest_equivalent_rotation's_axis_from_the_boundary's_normal_deg": 14, "largest_strain_of_either_grain_in_the_plane_percent": 0.68, "r²SCAN_lattice_constants_A": [3.688, 14.865, 3.666]}, "energy_J_m2": {"r²SCAN": 1.29, "PBEsol": 1.35, "RPBE": 1.17}, "resistance": {"r²SCAN": {"specific_resistance_fOhm_m2": 5.4, "conductance_per_fOhm_m2": 0.1163, "perfect_crystal's_ballistic_conductance_per_fOhm_m2": {"lower grain": 0.31, "upper grain": 0.315}, "percent_of_channels_reflected": {"lower grain": 62.4, "upper grain": 63.1}, "percent_that_must_reflect_for_want_of_a_channel_at_the_same_wavevector_of_this_cell": {"lower grain": 15.0, "upper grain": 16.0}, "change_in_the_resistance_on_every_other_k_point_percent": 8.1}, "PBEsol": {"specific_resistance_fOhm_m2": 5.29, "conductance_per_fOhm_m2": 0.1192, "perfect_crystal's_ballistic_conductance_per_fOhm_m2": {"lower grain": 0.32, "upper grain": 0.325}, "percent_of_channels_reflected": {"lower grain": 62.7, "upper grain": 63.3}, "percent_that_must_reflect_for_want_of_a_channel_at_the_same_wavevector_of_this_cell": {"lower grain": 13.0, "upper grain": 15.0}, "change_in_the_resistance_on_every_other_k_point_percent": 8.6}, "LAK": {"specific_resistance_fOhm_m2": 5.34, "conductance_per_fOhm_m2": 0.1171, "perfect_crystal's_ballistic_conductance_per_fOhm_m2": {"lower grain": 0.309, "upper grain": 0.316}, "percent_of_channels_reflected": {"lower grain": 62.1, "upper grain": 62.9}, "percent_that_must_reflect_for_want_of_a_channel_at_the_same_wavevector_of_this_cell": {"lower grain": 17.0, "upper grain": 19.0}, "change_in_the_resistance_on_every_other_k_point_percent": 7.7}}, "its_range_across_methods_as_percent_of_their_mean": 2.0, "resistivity_that_one_such_boundary_across_a_line_every_10_nm_would_add_uOhm_cm": {"r²SCAN": 54.0, "PBEsol": 52.9, "LAK": 53.4}, "resistance_over_that_of_a_wall_that_scatters_every_electron_at_random": {"r²SCAN": 1.7, "PBEsol": 1.7, "LAK": 1.7}, "copper_by_the_same_methods": {"of": "the mean of six asymmetric high-angle grain boundaries", "specific_resistance_fOhm_m2": {"r²SCAN": 0.185, "PBEsol": 0.184, "LAK": 0.19}, "this_one's_over_that": {"r²SCAN": 29, "PBEsol": 29, "LAK": 28}}, "another_form_of_this_boundary": {"about": "In r²SCAN, the highest form on which one of the searches ended, as the relaxation's mesh ranked them.", "energy_J_m2": 1.3, "specific_resistance_fOhm_m2": 5.66}, "the_boundary": {"about": "In r²SCAN, against the perfect crystal with as many atoms. An atom is disturbed if its dozen or so nearest neighbours lie, as a root mean square, over 0.24 Å from their places on either side, where one of the wrong element counts as missing.", "repeat's_area_A2": 112.3, "excess_volume_A3_per_A2": 0.34, "disturbed_atoms_per_nm2": 32.0, "thickness_of_their_layer_A": 6.4, "change_in_pairs_within_3.22_A_per_nm2": {"Si–Si": 1.3, "Si–Zr": -16.0, "Zr–Zr": 0.9}, "shortest_distances_A": {"Si–Si": {"here": 2.26, "in_the_bulk": 2.39}, "Si–Zr": {"here": 2.63, "in_the_bulk": 2.72}, "Zr–Zr": {"here": 3.12, "in_the_bulk": 3.64}}, "roomiest_hole's_distance_to_its_atoms_A": {"here": 2.26, "in_the_bulk": 2.04}}, "structure": {"repeat_in_the_plane_A": [[10.6025, 0.0, 0.0], [0.3207, 10.5968, 0.0]], "lower_crystal": {"fills_the_heights_below_A": 0.0, "vectors_A": [[-2.5704, 2.6492, 0.0], [-5.4616, -5.2984, 0.0], [-0.6366, -0.6176, 3.5778]], "atoms_A": [["Zr", 11.288, 12.237, 3.2], ["Zr", 1.889, 5.69, 0.378], ["Si", 5.413, 9.108, 1.603], ["Si", 7.765, 8.819, 1.975], ["Si", 4.661, 5.807, 0.895], ["Si", 8.517, 12.12, 2.683]]}, "atoms_between_A": [["Zr", 1.886, 5.687, 0.376], ["Zr", 4.459, 3.044, 0.377], ["Zr", 7.029, 0.392, 0.378], ["Zr", 9.919, 8.336, 0.379], ["Si", 2.093, 8.452, 0.883], ["Si", 4.665, 5.809, 0.888], ["Si", 9.805, 0.509, 0.89], ["Si", 7.236, 3.16, 0.893], ["Si", 2.522, 1.163, 1.601], ["Si", 5.417, 9.108, 1.603], ["Si", 10.553, 3.814, 1.605], ["Si", 7.985, 6.459, 1.608], ["Si", 4.873, 0.872, 1.975], ["Si", 7.766, 8.816, 1.976], ["Si", 2.303, 3.522, 1.979], ["Si", 10.337, 6.17, 1.98], ["Si", 0.469, 9.47, 2.695], ["Si", 5.625, 4.172, 2.701], ["Si", 3.052, 6.814, 2.702], ["Si", 8.189, 1.526, 2.702], ["Zr", 3.258, 9.576, 3.186], ["Zr", 0.363, 1.65, 3.19], ["Zr", 5.834, 6.935, 3.208], ["Zr", 8.401, 4.298, 3.218], ["Zr", 6.708, 10.371, 3.943], ["Zr", 9.275, 7.706, 3.949], ["Zr", 3.824, 2.436, 3.95], ["Zr", 1.246, 5.073, 3.967], ["Si", 9.487, 10.475, 4.44], ["Si", 4.041, 5.194, 4.463], ["Si", 1.448, 7.846, 4.474], ["Si", 6.616, 2.549, 4.482], ["Si", 1.875, 0.517, 5.136], ["Si", 4.751, 8.455, 5.195], ["Si", 9.885, 3.205, 5.222], ["Si", 7.33, 5.812, 5.241], ["Si", 4.209, 0.234, 5.5], ["Si", 1.63, 2.883, 5.542], ["Si", 7.119, 8.163, 5.549], ["Si", 9.695, 5.559, 5.592], ["Si", 2.386, 6.216, 6.284], ["Si", 7.575, 0.946, 6.3], ["Si", 5.029, 3.555, 6.311], ["Si", 10.396, 8.856, 6.332], ["Zr", 10.387, 0.993, 6.673], ["Zr", 2.569, 8.972, 6.816], ["Zr", 5.184, 6.313, 6.852], ["Zr", 7.767, 3.694, 6.883], ["Zr", 6.047, 9.748, 7.369], ["Zr", 3.181, 1.829, 7.436], ["Zr", 0.582, 4.435, 7.535], ["Zr", 8.626, 7.095, 7.561], ["Si", 3.284, 4.495, 7.819], ["Si", 5.915, 1.81, 7.95], ["Si", 0.798, 7.147, 7.956], ["Si", 8.807, 9.994, 7.979], ["Si", 1.378, 0.336, 8.772], ["Si", 4.101, 7.926, 8.852], ["Si", 3.983, 10.353, 9.093], ["Si", 6.661, 5.23, 9.116], ["Si", 6.48, 7.754, 9.181], ["Si", 9.162, 4.766, 9.2], ["Zr", 9.659, 1.991, 9.542], ["Si", 4.238, 5.475, 9.709], ["Zr", 10.764, 9.047, 9.879], ["Si", 6.973, 2.387, 9.971], ["Si", 3.725, 3.016, 10.037], ["Si", 0.448, 6.272, 10.236], ["Zr", 7.485, 10.078, 10.421], ["Si", 1.325, 3.084, 10.583], ["Zr", 8.279, 6.649, 10.953], ["Si", 1.105, 0.693, 11.173], ["Si", 4.817, 10.387, 11.198], ["Si", 8.529, 3.875, 11.363], ["Zr", 4.862, 7.613, 11.433], ["Si", 2.055, 7.863, 11.684], ["Zr", 5.755, 4.179, 11.691], ["Si", 9.336, 0.482, 11.697], ["Si", 6.0, 1.425, 12.144], ["Zr", 2.335, 5.117, 12.145], ["Si", 9.385, 8.757, 12.181], ["Si", 10.158, 5.41, 12.647], ["Zr", 3.21, 1.702, 12.661], ["Si", 7.047, 8.63, 12.685], ["Zr", 10.38, 2.657, 13.032], ["Si", 3.665, 9.462, 13.097], ["Si", 6.791, 6.284, 13.113], ["Zr", 0.942, 9.773, 13.492], ["Si", 7.58, 2.936, 13.539], ["Si", 4.44, 6.129, 13.561], ["Si", 1.174, 6.989, 13.886], ["Si", 4.259, 3.794, 13.954], ["Zr", 7.793, 0.17, 13.968], ["Si", 1.901, 3.655, 14.391], ["Zr", 8.987, 7.266, 14.422], ["Si", 4.994, 0.456, 14.434], ["Si", 9.203, 4.485, 14.841], ["Si", 1.68, 1.305, 14.852], ["Zr", 5.509, 8.266, 14.893], ["Si", 9.935, 1.157, 15.295], ["Zr", 6.412, 4.772, 15.319], ["Si", 2.724, 8.542, 15.343], ["Si", 10.04, 9.409, 15.747], ["Si", 6.607, 1.99, 15.76], ["Zr", 2.947, 5.762, 15.767], ["Si", 7.696, 9.255, 16.204], ["Zr", 3.834, 2.298, 16.205], ["Si", 0.188, 6.052, 16.217], ["Zr", 0.399, 3.272, 16.652], ["Si", 4.358, 10.122, 16.653], ["Si", 7.465, 6.918, 16.652]], "upper_crystal": {"fills_the_heights_above_A": 16.881, "vectors_A": [[0.3207, 10.5968, 0.0], [-10.6025, 0.0, 0.0], [-2.5685, -2.4917, 0.8942]], "atoms_A": [["Zr", 10.989, 3.282, 16.657], ["Zr", 1.595, 10.395, 17.104], ["Si", 5.116, 6.766, 17.104], ["Si", 7.468, 6.911, 16.657], ["Si", 4.365, 10.109, 16.657], ["Si", 8.219, 3.567, 17.104]]}}, "run_times": ["r²SCAN relaxation of the bulk, in our DFT code (6 atoms): 9 s on one H100.", "r²SCAN relaxation of the two strained crystals, in our DFT code (6 atoms): 54 s on one H100.", "search for the boundary's low forms, on the learned potentials PET-MAD-XS and PET-MAD, 5 runs: 5,459 to 5,495 s each on 32 vCPUs (AMD EPYC).", "anneals by molecular dynamics, and relaxations with a learned potential, and not DFT, 2 runs (210 to 222 atoms): 610 to 655 s each on one shared H100.", "r²SCAN relaxation of a form of the boundary, in our DFT code, 15 runs (210 to 222 atoms): 13 to 24 s each on one H100.", "r²SCAN single points of the grains' perfect crystals, in our DFT code, 2 runs (6 atoms): 8 to 26 s each on one H100.", "r²SCAN single point of the bicrystal, in our DFT code, 2 runs (222 atoms): 45 to 57 s each on one H100.", "PBEsol relaxation of the bulk, in our DFT code (6 atoms): 12 s on one H100.", "PBEsol single point of the bicrystal, in our DFT code (222 atoms): 27 s on one H100.", "PBEsol single points of the grains' perfect crystals, in our DFT code (6 atoms): 16 s on one H100.", "RPBE relaxation of the bulk, in our DFT code (6 atoms): 14 s on one H100.", "RPBE single point of the bicrystal, in our DFT code (222 atoms): 29 s on one H100.", "RPBE single points of the grains' perfect crystals, in our DFT code (6 atoms): 21 s on one H100.", "r²SCAN transmission in our DFT code, 2 runs (313 atoms): 109 to 113 s each on one H100.", "PBEsol transmission in our DFT code (313 atoms): 127 s on one H100.", "LAK transmission in our DFT code (313 atoms): 235 s on one H100."]}